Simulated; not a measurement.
{"formula": "GaSe2", "space_group": "P-1", "property": "Seebeck coefficient against doping and temperature", "of": {"carriers": "electrons"}, "method": {"name": "Boltzmann equation at a constant relaxation time, on HSE06's bands with spin–orbit coupling, as our own script fitted them to its levels and r²SCAN's", "program": "The DFT code and BoltzTraP2 26.3.1", "known_error": "In our tests on 16 doped crystals with gaps under 1 eV in r²SCAN, it missed 66 measured coefficients by 20 μV/K in the median, and nine in ten by under 70."}, "notes": ["BoltzTraP2 interpolated the bands from 650 k-points that symmetry leaves distinct, and misses further points near the edges by about 1 meV.", "Each mass is that of one parabolic band with as many electrons and the same conductivity or Seebeck coefficient.", "The values without an axis are for grains of all orientations side by side. In so low a symmetry the axes are the conductivity's principal ones, which are found anew at each doping and temperature.", "While one sign of carrier conducts, the coefficient depends on how the relaxation time changes with energy, and not on its length. The second set of values has scattering in proportion to the density of states, which in doped crystals missed measurements by more, nearly always falling short, and sometimes had the wrong sign.", "Doping only moves the Fermi level in the static crystal's bands, which is crude at 10²¹ per cm³. Phonon drag and polarons are left out, and whether the crystal can be so doped or so heated isn't calculated."], "caution": "The crystal's structure or ground state is in some doubt; see the notes after the results.", "values": {"net_doping_per_cm3": [1e+18, 1e+19, 1e+20, 1e+21], "seebeck_coefficient_microvolt_per_K": {"300 K": [-377, -192, -74, -22], "600 K": [-491, -299, -146, -49], "900 K": [-570, -375, -202, -80]}, "seebeck_coefficient_with_scattering_by_density_of_states_microvolt_per_K": {"300 K": [-318, -137, -23, -17], "600 K": [-410, -218, -63, -20], "900 K": [-473, -278, -108, -25]}, "seebeck_coefficient_by_axis_microvolt_per_K": {"best conducting": {"300 K": [-381, -196, -79, -22], "600 K": [-500, -308, -154, -46], "900 K": [-579, -384, -208, -70]}, "second": {"300 K": [-372, -186, -60, -21], "600 K": [-470, -277, -114, -59], "900 K": [-534, -339, -164, -109]}, "third": {"300 K": [-364, -177, -70, -17], "600 K": [-483, -293, -165, -59], "900 K": [-589, -396, -234, -110]}}, "conductivity_over_relaxation_time_1e18_per_ohm_m_s": {"300 K": [0.089, 0.87, 7.7, 58], "600 K": [0.081, 0.8, 7.4, 56], "900 K": [0.074, 0.74, 7.0, 54]}, "conductivity_over_relaxation_time_by_axis_1e18_per_ohm_m_s": {"best conducting": {"300 K": [0.17, 1.7, 16, 140], "600 K": [0.16, 1.6, 16, 130], "900 K": [0.16, 1.6, 15, 120]}, "second": {"300 K": [0.073, 0.71, 5.5, 23], "600 K": [0.061, 0.6, 4.8, 24], "900 K": [0.049, 0.48, 4.0, 25]}, "third": {"300 K": [0.024, 0.23, 1.5, 13], "600 K": [0.02, 0.19, 1.6, 14], "900 K": [0.018, 0.18, 1.7, 15]}}, "undoped_seebeck_coefficient_microvolt_per_K": {"900 K": -602}, "undoped_seebeck_coefficient_with_scattering_by_density_of_states_microvolt_per_K": {"900 K": -738}, "undoped_seebeck_coefficient_by_axis_microvolt_per_K": {"best conducting": {"900 K": -624}, "second": {"900 K": -612}, "third": {"900 K": -420}}, "undoped_conductivity_over_relaxation_time_1e18_per_ohm_m_s": {"900 K": 0.0033}, "undoped_conductivity_over_relaxation_time_by_axis_1e18_per_ohm_m_s": {"best conducting": {"900 K": 0.0068}, "second": {"900 K": 0.0021}, "third": {"900 K": 0.00092}}, "undoped_carriers_of_each_sign_per_cm3": {"900 K": 3.8e+16}, "fermi_level_above_the_conduction_band_bottom_eV": {"300 K": [-0.05, 0.02, 0.17, 0.48], "600 K": [-0.16, -0.03, 0.14, 0.47], "900 K": [-0.3, -0.11, 0.1, 0.45]}, "conductivity_mass_in_electron_masses": {"300 K": [0.32, 0.32, 0.37, 0.49], "600 K": [0.35, 0.35, 0.38, 0.5], "900 K": [0.38, 0.38, 0.4, 0.52]}, "seebeck_mass_in_electron_masses": {"300 K": [0.4, 0.41, 0.55, 0.72], "600 K": [0.49, 0.51, 0.63, 0.82], "900 K": [0.61, 0.62, 0.7, 0.92]}, "highest_power_factor_over_relaxation_time_1e10_W_per_m_K2_s": {"300 K": 6.9, "600 K": 21, "900 K": 38}, "doping_at_that_power_factor_per_cm3": {"300 K": 4e+20, "600 K": 4e+20, "900 K": 4e+20}, "seebeck_coefficient_at_that_power_factor_microvolt_per_K": {"300 K": -53, "600 K": -94, "900 K": -119}, "with_a_coefficient_of_at_least_100_microvolt_per_K": {"highest_power_factor_over_relaxation_time_1e10_W_per_m_K2_s": {"300 K": 3.8, "600 K": 20}, "doping_at_that_power_factor_per_cm3": {"300 K": 4e+19, "600 K": 3e+20}, "seebeck_coefficient_at_that_power_factor_microvolt_per_K": {"300 K": -102, "600 K": -100}}, "gap_of_these_bands_eV": 1.34}, "structure": {"cell": {"a": 3.851, "b": 5.271, "c": 7.83, "alpha": 100.43, "beta": 96.9, "gamma": 96.34}, "sites": [["Ga", "2i", 0.2134, 0.5027, 0.3329], ["Se", "2i", 0.1622, 0.6969, 0.0879], ["Se", "2i", 0.3184, 0.779, 0.6308]], "relaxed_in": "r²SCAN+rVV10", "starting_structure": "a calculated one from the Alexandria database"}, "ground_state": {"method": "r²SCAN+rVV10", "program": "dft", "energy_above_hull_meV_per_atom": 89, "magnetic_order": "none"}, "notes_on_the_results": {"notes": ["The bands are r²SCAN's, corrected by a fit to HSE06's own levels at 53 k-points. Near the edges the fit misses a point that is left out of it by about 2 meV, on average.", "The bands have a gap of 1.34 eV, against a gap of 0.75 eV in r²SCAN with spin–orbit coupling.", "Within 0.3 eV of their bottom, the conduction bands have minima at the zone-boundary point k = (0, 0.5, 0) (one valley) and at a point near k = (0.02, 0.17, 0.17) (2 valleys, 0.23 eV higher). Here k is in the reciprocal axes of the conventional cell. Valleys with a barrier of under 15 meV between them count as one.", "The undoped values hang on the gap, and the coefficient above all on the assumption that electrons and holes have the same relaxation time. At 900 K they hold only for a perfect crystal, since a real one's defects can outnumber so few carriers. At 300 and 600 K the gap is too wide for the sums to give them.", "The highest power factor is sought among the dopings of 10¹⁷ to 10²¹ per cm³ that give the coefficient the carriers' own sign, and leave the Fermi level within 0.5 eV of the gap. At 300 and 600 K its coefficient is under 100 μV/K in size, so the carriers' own conduction of heat would leave a poor thermoelectric.", "The remaining notes are on the crystal's structure and ground state.", "At its size, the gap in r²SCAN+rVV10 is typically 20 to 40% too narrow, by our tests, and can be under half the real one."]}, "run_times": {"this_property": ["r²SCAN single point, 2 runs (6 atoms): 8 s (72 k-points) and 10 s (240 k-points) on 4 vCPUs.", "r²SCAN single point with band energies (6 atoms, 162 k-points, bands at 414 k-points): 9 s on 16 vCPUs (AMD EPYC).", "r²SCAN single point with band energies, 3 runs (6 atoms, 162 k-points): from 12 s (bands at 39 k-points) to 13 s (bands at 15 k-points) on 4 vCPUs (AMD EPYC), summing to 38 s.", "r²SCAN+SOC single point with band energies, 8 runs (6 atoms, 140 k-points): from 13 s (bands at 16 k-points) to 39 s (bands at 149 k-points) on 16 vCPUs, summing to 3.7 min.", "Gaussian-process model of a hybrid's correction to the bands, 3 runs: 2 s each on 4 vCPUs (AMD EPYC), summing to 6 s.", "HSE06+SOC single point with band energies, 2 runs (6 atoms, 30 k-points, light settings): 97 s (bands at 16 k-points) and 1.7 min (bands at 21 k-points) on 16 vCPUs (Intel Xeon).", "BoltzTraP2, band interpolation and Boltzmann transport (6 atoms, 4 bands, 650 irreducible k-points): 11 s on 4 vCPUs (AMD EPYC).", "BoltzTraP2, band interpolation and search for valleys (6 atoms, 4 bands, 650 irreducible k-points): 9 s on 4 vCPUs (AMD EPYC).", "Together these used 2.0 vCPU-hours."]}}